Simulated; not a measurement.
{"formula": "TaNbAuZn", "space_group": "Cmm2", "property": "orbital make-up of the electronic states", "method": {"name": "r²SCAN, with Löwdin's projections of the states", "program": "our DFT code", "known_error": "In our tests on 61 crystals, our DFT code and VASP agreed within 0.05 eV on a centre and 1 point on a share nine times in ten, but another choice of orbitals often changes a share by 10 to 60% of itself, and typically moves a centre by 0.1 eV, or by 0.3 for an early metal's d and 0.7 for a metal's p."}, "notes": ["Our DFT code projects the states on free atoms' orbitals, made orthogonal by Löwdin's method, and our own script averages over energy, so counts and shares are approximate.", "A shell's centre is the mean energy of the middle 80% of its filled states, over all its element's atoms, and its marks are the means around their 10% and 90% points. Its count includes its share of the bonds, so a formally empty shell has one too.", "In our tests against measurement (in arXiv:1505.05245 and arXiv:2007.11150), r²SCAN put the d states of Zn and Cd 1.6 to 3.2 eV too high.", "Energies are from the Fermi level, and states are counted down to −12 eV, or −17 for Ta 5d, Nb 4d and Zn 3d. A shell may have gaps between its marks, so its centre is a mean and needn't be a level. Weight in a distant band can pull a mark far out, and the centre too.", "Densities of states are of both spins, and are converged to about 5%, except beside narrow peaks and in dips. Those at the Fermi level are averaged over about 0.1 eV, so beside a steep edge they take in its tail.", "The rest of the states lies in shells that aren't named, such as most elements' outer s, or in no orbital, as between the atoms. Most metals' empty p shells aren't projected on, so their neighbours' counts and shares take in part of that weight.", "These states are calculated without spin–orbit coupling, which would split Au 5d and Ta 5d."], "values": {"filled_shells": {"Ta 5d": {"electrons_per_atom": 4.2, "centre_eV": -1.97, "lower_mark_eV": -4.2, "upper_mark_eV": -0.4}, "Nb 4d": {"electrons_per_atom": 4.3, "centre_eV": -2.03, "lower_mark_eV": -4.9, "upper_mark_eV": -0.5}, "Au 5d": {"electrons_per_atom": 9.7, "centre_eV": -5.17, "lower_mark_eV": -6.9, "upper_mark_eV": -3.2}, "Zn 3d": {"electrons_per_atom": 9.9, "centre_eV": -7.55, "lower_mark_eV": -7.9, "upper_mark_eV": -6.8}}, "states_at_the_fermi_level_per_eV_per_atom": 0.51, "mean_states_per_eV_per_atom_in_ranges_from_the_fermi_level": {"−1.5 to 0 eV": 0.76, "−0.3 to 0 eV": 0.56, "0 to 0.3 eV": 0.45, "0 to 1.5 eV": 0.46}, "shares_at_the_fermi_level_percent": {"Ta 5d": 36, "Nb 4d": 34, "Au 5d": 5, "Zn 3d": 1, "the rest": 25}, "states_at_the_fermi_level_per_eV_per_atom_of_its_element": {"Ta 5d": 0.73, "Nb 4d": 0.69, "Au 5d": 0.1, "Zn 3d": 0.013}}, "structure": {"cell": {"a": 3.637, "b": 4.283, "c": 8.622}, "sites": [["Ta", "2a", 0, 0, 0], ["Nb", "2b", 0, 0.5, 0.2658], ["Au", "2a", 0, 0, 0.5244], ["Zn", "2b", 0, 0.5, 0.7584]], "relaxed_in": "r²SCAN", "starting_structure": "a calculated one from the Alexandria database"}, "ground_state": {"method": "r²SCAN", "program": "our DFT code", "energy_above_hull_meV_per_atom": 85, "magnetic_order": "none"}, "notes_on_the_results": {"notes": ["Within 1.5 eV of the Fermi level the density of states, per eV and atom and averaged over about 0.1 eV, is highest (1.05) at −1.30 eV. Within 1.5 eV of the Fermi level it is lowest (0.31) at +1.40 eV."]}, "run_times": {"this_property": ["Our DFT code, r²SCAN single point with density of states (4 atoms, 676 k-points, 4,608-point k-mesh for the density of states): 95 s on 4 vCPUs (Intel Xeon)."]}}